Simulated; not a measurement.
{"formula": "Ca2GeSiN4", "space_group": "I-4", "property": "point defect", "of": {"defect": "Ge on Si's site"}, "method": {"name": "r²SCAN supercell at one k-point, searched from several starting structures in PBEsol, relaxed in VASP, given its energies by single points in our DFT code, corrected for its size, and set against HSE06's band edges", "program": "VASP 6.6.1 for the supercells' structures, with our DFT code for their energies, our DFT code for the band edges and the permittivity, and pydefect 0.10.1 for the correction", "known_error": "This sort of defect wasn't checked systematically, but donors' levels deeper than 0.1 eV were 0.4 eV from measured ones on average, and anion vacancies' 0.6 eV; formation energies were 0.5 eV off for Schottky and Frenkel pairs, nearly all in halides, and a like calculation of neutral oxygen vacancies was 0.8 eV off. All those tests but the oxygen vacancies' had VASP's energies for the supercells, and not our DFT code's. The cells weren't relaxed again in our DFT code, which would usually change the energies only slightly."}, "notes": ["Charges from +2 to −2 were calculated, in a supercell of 64 atoms whose images lie 10.3 Å apart. There, at one mean-value k-point, away from Γ, VASP relaxed 14 defect structures with PBEsol, and then, with r²SCAN, the best at each charge that the defect held. A relaxation stops, often at its first step in the second functional, once it is predicted to gain under 4 meV more in the first or 8 meV in the second, and that gain is counted. One that runs out of steps may have up to 50 meV left. The size correction (after Kumagai and Oba) uses a static permittivity of 11 to 21 by axis.", "The remaining notes are on the crystal's structure and ground state.", "The gap in r²SCAN is typically 20 to 30% too narrow, by our tests."], "caution": "Some of these results are doubtful; see the notes after them.", "values": {"host_band_gap_eV": 5.01, "stable_charges": [0], "further_charges_may_be_stable": true, "transition_levels": [], "formation_energy_with_fermi_level_at_valence_band_top_eV": {"+2": null, "+1": 0.15, "0": 0.0}, "formation_energy_with_fermi_level_in_mid_gap_eV": 0.0, "growth_for_these_energies": {"chemical_potentials_from_elements_at_0_K_eV": {"Ge": -0.03, "Si": -2.6}, "in_equilibrium_with": ["the phases into which the crystal would decompose, in its place", "solid CaSiN₂ from our own calculations", "solid CaGeN₂ from our own calculations", "solid CaGe₂ from the Materials Project", "solid Ca₂GeN₂ from the Materials Project"]}}, "structure": {"cell": {"a": 5.327, "c": 7.068}, "sites": [["Ca", "2a", 0, 0, 0], ["Ca", "2c", 0, 0.5, 0.25], ["Ge", "2b", 0, 0, 0.5], ["Si", "2d", 0, 0.5, 0.75], ["N", "8g", 0.1591, 0.2599, 0.6295]], "relaxed_in": "r²SCAN", "starting_structure": "a calculated one from the Open Quantum Materials Database"}, "ground_state": {"method": "r²SCAN", "program": "our DFT code", "energy_above_hull_meV_per_atom": 16, "magnetic_order": "none"}, "notes_on_the_results": {"notes": ["Aligned by the mean electrostatic potential, HSE06's valence-band top lies 0.56 eV below r²SCAN's, and its conduction-band bottom 0.11 eV above r²SCAN's, whose gap is 4.34 eV with the supercell's settings. Unless it is said below, a deep level stays put while those edges move, so its depth changes by that edge's shift.", "The formation energies and levels are from single points in our DFT code with r²SCAN, at the same k-point, on the structures that VASP relaxed: the perfect cell's and the defect's at charges of +2, +1, 0, −1 and −2. The elements' energies are our DFT code's too, as the chemical potentials are. The structures, the spins, the orbitals that decide which states count and the relaxation that follows a capture are VASP's. So are r²SCAN's own gap and band edges above.", "No positive state was found to be stable in the gap (though the crossing (+1/0) lies only 0.15 eV inside the valence band).", "At a charge of 0, it has 4 N at 1.87 Å, where Si had 4 N at 1.76 Å. At a charge of −2, it has 4 N at 1.98 to 2.11 Å, where Si had 4 N at 1.76 Å, and lies 0.5 Å off the site.", "At a charge of +2 it or the atoms near it can rearrange, but the best such structure that was found didn't come out stable: it has 4 N at 1.80 to 1.91 Å, where Si had 4 N at 1.76 Å, and lies 0.3 Å off the site, and one N atom has moved 0.8 Å off its site.", "By these energies the crystal can't form from N₂ at 1000 K and 1 bar (−1.03 eV for N), so, of the growths that its competing phases allow, the one that needs the least of that gas is taken, whether or not it is the best. These energies put the crystal 15 meV per atom above its competing phases of other formulas, which is within the functional's error, so it is taken as level with them, which narrows the chemical potentials' range or fixes them.", "The following capture's numbers are only for information, and aren't settled, since the energy of one of its two charges isn't. At a charge of −2 the defect can capture a hole from the valence-band top, which frees 4.00 eV. The atoms then move, by 9.3 amu^½ Å in mass-weighted distance, and give 1.15 eV to phonons, so the emission peaks at 2.85 eV. Of that relaxation, 0.45 eV is the correction for the cell's size, mostly for the ions' polarisation beyond it. The motion and its forces are only those within the cell. By the forces that set off that motion, the phonons' mean energy is 59 meV, and so the Huang–Rhys factor is 19. That makes the band 0.61 eV wide at half its height in the cold, and 0.68 eV at 300 K. The two states' parabolas cross 1.8 eV up, which is the classical barrier to capture without light. Any error in HSE06's gap passes into these energies. This capture is at the level (−1/−2), 4.00 eV above the valence-band top and 1.01 eV below the conduction-band bottom. That isn't among the levels above, since the state at a charge of −1 misses being stable by 0.24 eV where it comes nearest. In that state, with one unpaired electron and 71% of the atoms' spin on one Ge and two N, it has 4 N at 1.87 Å, where Si had 4 N at 1.76 Å.", "At a charge of −2, but for the move of the conduction-band bottom to HSE06's, electrons are bound hardly more deeply than in the perfect crystal, if at all, and may lie on the host. So that charge isn't counted. Whether a charge more negative than 0 is stable isn't known, since that turns on an energy that this method can't give.", "These numbers aren't settled, and are only for information. With the Fermi level at the valence-band top, the formation energy came out at 4.47 eV at a charge of −1 and 8.47 eV at −2. Counted from the valence-band top, the runs put the level (0/−2) at 4.23 eV.", "At a charge of +1, where it isn't stable, the last carriers may be the band's own, which only so small a cell holds near the defect. An electron that might trap itself beside it wasn't sought. Only the nearest neighbours are listed, so longer bonds may be left out. HSE06 often makes so wide a gap too narrow, by a few tenths of an eV or, in the widest, by over 2 eV, so levels may lie further from one edge or both than is given, and one just inside the true gap may be missed. The edges' error also passes into the formation energies of charged states, and of those with a shallow or localised carrier.", "With two or more holes, this defect may have a lower structure than the search found, since the atoms around it can then bond or move in more ways than were tried. So the values that this is likeliest to change aren't given, and the others are for the structures that were found.", "The remaining notes are on the crystal's structure and ground state.", "The crystal lies 16 meV per atom above another structure of this formula, one from our own calculations in space group Pc."]}, "run_times": {"this_property": ["Our DFT code, r²SCAN single point (8 atoms, 108 k-points): 5 s on 4 vCPUs (AMD EPYC).", "Our DFT code, HSE06 single point with band energies (8 atoms, 4×4×4 k-mesh, bands at 2 k-points): 15 s on 16 vCPUs (AMD EPYC).", "Our DFT code, r²SCAN single point with band energies (8 atoms, 6×6×6 k-mesh, bands at 4 k-points): 7 s on 4 vCPUs (AMD EPYC).", "Our DFT code, r²SCAN DFPT Γ-point phonons, permittivity and Born charges with their ground state (8 atoms, 108 k-points, further k-points of its own for the field's response): 13 s on 16 vCPUs (AMD EPYC).", "pydefect, finite-size charge corrections, 19 runs: 2 s each on 4 vCPUs (Intel Xeon), summing to 38 s.", "Our DFT code, r²SCAN single point, 6 runs (64 atoms, 1 k-point): from 23 s to 65 s (spin-polarised, charged cell) on 4 vCPUs (Intel Xeon), summing to 4.5 min.", "Its runs, timed or not, include those on the perfect crystal, and any on an element, but not those behind its hull of competing phases."]}}